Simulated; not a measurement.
{"material": "amorphous SiO₂/largely crystalline HfO₂ with an oxide layer of 50% Al and 50% Ho, at 10.9×10¹⁴ cations/cm²", "family": "thinner and thicker dipole layers between amorphous silica and largely crystalline hafnia", "design": {"dopant": "Al", "codopant": "Ho", "share": 50, "cations": 12}, "added_cations_1e14_per_cm2": {"Al": 5.44, "Ho": 5.44}, "method": "Learned potentials made this structure. NEP89 quenched the two films, and PET-MAD relaxed them, and then, with every mass set to 25 u, melted the middle of the stack at 5000 K, held it at 3200 K for 4.5 ps, cooled it to 1400 K in 9 ps and then to 100 K, and relaxed it. r²SCAN in our DFT code at 500 eV (PAW, Γ point, dipole correction) then relaxed it for up to 12 steps, towards 0.12 eV/Å. Atoms tagged 0 stayed where the potentials put them, and those tagged 2 moved as one body. The undoped stacks' and crystalline oxides' values were calculated beforehand in our DFT code, with the same PAW files. A threshold shift is the vacuum step of a blank, which is the same stack with a layer of HfO₂, less this stack's. The learned potential is poor for open 4f shells, so it melted Y in place of Ho, and only the DFT relaxation tells the two apart. There Ho is trivalent, with its 4f electrons held in the core, so their levels are left out of the gap. The blank's layer has as many cations as this one. What HSE06 adds to the blank is taken from a blank with eight. No cell was tested for whether bonds still join the silica to the hafnia.", "check_against_measurements": "At this dose the method failed its check. With La, Al and Y, mean shifts from the blank were 0.37 V off, where predicting no shift gives 0.29, though the three came out in the measured order. From the stack with no layer, which wasn't the check's zero, they were 0.20 V off. The measured values were interpolated or scaled from other doses, and the other elements and quantities are unchecked at this one. Measured with Al alone, in other stacks: +40 mV for each 10¹⁴/cm² (Suarez-Segovia et al., IEEE Electron Device Letters), and +0.12 V for 0.56 nm of its oxide (Zheng et al., IEEE Transactions on Electron Devices, 2022). No measured shift was compared for Ho.", "limits": "There is no silicon channel, gate metal or fixed charge, and the layer was put at the interface by hand. The potentials have no explicit long-range electrostatics. PET-MAD's energies favour large dipoles more than r²SCAN's do, so it probably exaggerates differences between layers. The slab's free faces can set its gap. The melt's height is fixed by an assumed volume for each oxide, which the added thickness mostly repeats.", "note": "This is one small glass. Its step scatters from glass to glass by 0.6 to 1.2 V, depending on the layer, so only the mean of many is a prediction. A state's shares are as our DFT code divides it among the atoms, and another division would give other shares.", "caution": "Some of these results are doubtful; see the notes after them.", "zero_of_the_shifts": "The blank only adds HfO₂ to HfO₂, which should shift nothing, yet its vacuum step lies 0.41 ± 0.05 V from that of the stack with no layer, for an unknown cause. So the zero of these shifts is unsure by about that much, and those from the blank were mostly more negative than the measured ones. This layer's mean shift is negative from the blank and positive from the stack with no layer, so the calculation doesn't show which way it moves a threshold.", "threshold_shift_of_all_cells_V": {"mean": -0.282, "standard_error": 0.087, "cells": 128, "mean_from_the_stack_with_no_layer": 0.128}, "r2SCAN": {"vacuum_step_hafnia_less_silica_eV": -0.682, "slab_gap_eV": 4.555, "highest_filled_state_shares": {"O": 0.95, "Si": 0.0, "Hf": 0.04, "Ho": 0.0, "Al": 0.01}, "lowest_empty_state_shares": {"O": 0.4, "Si": 0.0, "Hf": 0.59, "Ho": 0.0, "Al": 0.0}, "threshold_shift_V": -0.974, "largest_force_left_eV_per_angstrom": 0.08, "dopants": {"Al": {"effective_coordination_number": 3.94, "oxygen_bond_angstrom": 1.772, "share_of_its_oxygens_on_Si": 0.4, "share_of_its_oxygens_on_Hf": 0.3}, "Ho": {"effective_coordination_number": 4.88, "oxygen_bond_angstrom": 2.238, "share_of_its_oxygens_on_Si": 0.32, "share_of_its_oxygens_on_Hf": 0.4}}, "Si_O_Si_bridges": 43, "oxygens_on_one_Si": 10, "O_O_bonds": 0}, "structure_from_the_learned_potentials": {"cell_angstrom": [10.5, 10.5, 30.0], "elements": "O Si O O Si O O O O O O O Si Si O O Si Si O O Si O O O O O O Si Si O Si Si O Si Si Si O Si O O O Si Si O O O O O Si Si O O Si Si O O O O O O Si O O O O Si O O O O Si O O O O Hf O O Hf O O O O O O O Hf O O O O O O Hf O O O O Hf O O O Hf Hf O O Hf Hf O O O O O O O O Hf O Hf O Hf Hf O Hf O Hf O Hf O Hf Hf O Hf O O Hf O Hf Hf O O Hf O Hf Ho O O Al O O O O O Ho O Al Al O O O O O O O Ho Ho Al O Al O Ho O Al Ho", "tags": "111010100010011100000100100111111011000101011111000100100001010010110010122222112211112221212122112212111122211111121222122221212111212122211211111111111111111111111111111111", "positions_angstrom": [[4.249, 3.923, 10.499], [2.003, 7.838, 12.002], [10.426, 1.828, 10.719], [10.174, 3.996, 5.237], [4.143, 3.359, 12.02], [6.128, 1.006, 5.715], [5.755, 1.425, 10.269], [4.032, 7.667, 8.338], [0.287, 7.834, 7.553], [8.171, 8.088, 7.903], [1.381, 7.671, 17.09], [9.475, 1.37, 5.628], [5.433, 10.312, 6.609], [3.253, 3.428, 9.3], [9.9, 8.573, 9.867], [9.027, 10.336, 11.602], [9.619, 8.668, 8.303], [2.504, 10.096, 6.871], [2.319, 4.42, 5.616], [2.261, 8.677, 6.069], [0.765, 8.012, 6.009], [6.982, 6.933, 10.032], [1.303, 0.606, 6.498], [10.314, 9.224, 5.398], [8.568, 7.756, 11.989], [5.412, 8.695, 6.292], [7.575, 3.194, 5.539], [1.601, 4.856, 13.104], [4.214, 0.985, 10.348], [3.488, 1.807, 9.148], [7.204, 6.879, 11.676], [8.881, 1.294, 10.886], [9.935, 4.262, 9.899], [4.936, 7.294, 7.034], [8.29, 2.012, 14.923], [0.431, 3.362, 10.766], [6.409, 2.52, 7.841], [6.594, 1.3, 8.903], [6.242, 6.45, 7.481], [1.804, 3.544, 9.947], [8.523, 5.543, 8.461], [9.626, 8.838, 11.441], [10.264, 0.127, 6.282], [8.111, 1.138, 9.446], [0.525, 3.972, 12.25], [3.769, 1.671, 11.824], [7.447, 5.368, 12.232], [5.945, 7.538, 12.447], [9.132, 2.937, 5.946], [0.816, 5.0, 5.869], [6.099, 10.469, 8.092], [2.473, 7.899, 10.434], [6.217, 2.586, 6.216], [9.75, 4.507, 8.335], [0.598, 8.666, 12.163], [9.269, 3.171, 7.55], [0.504, 5.069, 7.467], [4.152, 6.164, 6.158], [0.719, 6.55, 5.305], [4.106, 9.874, 10.351], [3.755, 4.588, 6.388], [1.836, 6.281, 12.357], [2.544, 9.824, 8.463], [3.454, 4.271, 7.952], [9.81, 1.863, 14.496], [7.463, 6.754, 8.474], [5.508, 3.492, 16.72], [8.071, 2.384, 11.714], [3.888, 0.28, 6.468], [4.923, 3.544, 5.89], [3.329, 8.747, 9.378], [9.679, 10.195, 7.745], [1.396, 2.301, 18.987], [2.766, 2.409, 22.743], [0.04, 2.401, 22.938], [4.17, 7.651, 23.233], [2.798, 0.652, 24.694], [8.05, 0.653, 24.694], [0.126, 3.966, 19.192], [6.274, 0.015, 17.254], [0.034, 5.898, 22.942], [8.044, 4.152, 24.708], [1.503, 4.088, 20.727], [1.096, 5.826, 18.909], [4.427, 2.472, 19.352], [4.737, 1.476, 15.054], [9.417, 4.148, 23.233], [2.794, 4.15, 24.703], [0.359, 0.646, 24.752], [0.237, 4.1, 17.199], [2.757, 5.895, 22.746], [0.09, 0.506, 17.288], [8.007, 5.895, 22.748], [7.982, 5.819, 20.66], [8.016, 2.411, 22.747], [0.04, 9.396, 22.934], [6.771, 0.955, 20.103], [3.703, 9.176, 18.829], [1.507, 2.4, 24.325], [8.046, 7.649, 24.698], [1.272, 7.6, 20.642], [5.605, 7.655, 24.763], [5.044, 7.557, 19.021], [0.036, 0.707, 19.449], [3.851, 7.616, 21.03], [9.277, 4.235, 20.977], [4.17, 4.152, 23.232], [6.758, 2.404, 24.33], [5.286, 9.4, 22.941], [7.518, 0.529, 14.906], [9.039, 9.67, 19.069], [6.178, 6.221, 20.004], [8.732, 7.696, 21.054], [6.292, 7.362, 17.548], [6.101, 9.085, 19.838], [0.355, 7.649, 24.758], [5.286, 4.307, 19.675], [5.61, 0.652, 24.755], [9.422, 7.647, 23.23], [5.603, 4.152, 24.762], [7.839, 9.583, 20.649], [4.176, 0.654, 23.229], [2.794, 7.648, 24.7], [6.754, 5.901, 24.333], [5.291, 2.404, 22.94], [7.876, 2.542, 20.595], [5.283, 5.903, 22.947], [2.506, 9.288, 20.628], [2.764, 9.399, 22.745], [2.459, 5.924, 20.58], [0.101, 7.626, 18.626], [2.775, 3.39, 16.291], [1.506, 9.396, 24.325], [3.97, 0.477, 20.924], [8.016, 9.399, 22.746], [2.724, 2.34, 20.584], [0.352, 4.147, 24.759], [9.427, 0.648, 23.228], [6.756, 9.4, 24.327], [9.156, 0.693, 21.137], [1.994, 0.451, 15.224], [1.502, 5.896, 24.329], [6.631, 4.062, 21.198], [5.065, 0.389, 19.024], [3.402, 0.251, 13.755], [4.556, 6.473, 14.714], [5.017, 9.418, 14.583], [7.298, 3.66, 12.516], [1.119, 9.453, 19.045], [8.911, 6.106, 18.826], [7.12, 3.671, 18.887], [1.205, 5.024, 14.623], [3.824, 5.776, 18.948], [5.806, 4.827, 14.917], [9.334, 2.354, 19.177], [7.256, 3.604, 17.162], [5.869, 0.184, 15.508], [7.526, 3.288, 14.242], [8.239, 2.298, 16.553], [7.511, 5.205, 16.421], [1.467, 0.639, 20.904], [3.154, 8.519, 12.962], [5.516, 3.601, 12.786], [9.078, 7.96, 17.051], [2.144, 9.811, 17.085], [0.75, 2.274, 16.024], [4.127, 2.337, 16.519], [2.986, 3.958, 12.948], [7.9, 6.658, 17.367], [3.912, 4.223, 21.15], [1.896, 5.405, 16.634], [3.738, 0.886, 17.492], [4.761, 7.868, 13.7], [8.526, 10.132, 16.959]]}, "structure_after_r2SCAN": {"cell_angstrom": [10.5, 10.5, 30.0], "elements": "O Si O O Si O O O O O O O Si Si O O Si Si O O Si O O O O O O Si Si O Si Si O Si Si Si O Si O O O Si Si O O O O O Si Si O O Si Si O O O O O O Si O O O O Si O O O O Si O O O O Hf O O Hf O O O O O O O Hf O O O O O O Hf O O O O Hf O O O Hf Hf O O Hf Hf O O O O O O O O Hf O Hf O Hf Hf O Hf O Hf O Hf O Hf Hf O Hf O O Hf O Hf Hf O O Hf O Hf Ho O O Al O O O O O Ho O Al Al O O O O O O O Ho Ho Al O Al O Ho O Al Ho", "tags": "111010100010011100000100100111111011000101011111000100100001010010110010122222112211112221212122112212111122211111121222122221212111212122211211111111111111111111111111111111", "positions_angstrom": [[4.256, 3.896, 10.452], [1.936, 7.706, 11.927], [10.452, 1.717, 10.57], [10.174, 3.996, 5.237], [4.158, 3.318, 11.967], [6.128, 1.006, 5.715], [5.773, 1.406, 10.279], [4.032, 7.667, 8.338], [0.287, 7.834, 7.553], [8.171, 8.088, 7.903], [1.505, 7.481, 16.828], [9.475, 1.37, 5.628], [5.433, 10.312, 6.609], [3.269, 3.385, 9.263], [9.875, 8.518, 9.864], [9.038, 10.283, 11.575], [9.619, 8.668, 8.303], [2.504, 10.096, 6.871], [2.319, 4.42, 5.616], [2.261, 8.677, 6.069], [0.765, 8.012, 6.009], [6.954, 6.912, 10.019], [1.303, 0.606, 6.498], [10.314, 9.224, 5.398], [8.489, 7.729, 11.991], [5.412, 8.695, 6.292], [7.575, 3.194, 5.539], [1.593, 4.772, 12.98], [4.23, 0.964, 10.308], [3.554, 1.775, 9.075], [7.185, 6.777, 11.656], [8.913, 1.21, 10.808], [9.959, 4.223, 9.888], [4.936, 7.294, 7.034], [8.339, 1.787, 14.699], [0.442, 3.251, 10.693], [6.409, 2.52, 7.841], [6.594, 1.3, 8.903], [6.242, 6.45, 7.481], [1.809, 3.437, 9.873], [8.523, 5.543, 8.461], [9.588, 8.766, 11.438], [10.264, 0.127, 6.282], [8.112, 1.057, 9.389], [0.566, 3.767, 12.204], [3.751, 1.647, 11.762], [7.524, 5.267, 12.137], [5.884, 7.285, 12.466], [9.132, 2.937, 5.946], [0.816, 5.0, 5.869], [6.099, 10.469, 8.092], [2.407, 7.907, 10.376], [6.217, 2.586, 6.216], [9.75, 4.507, 8.335], [0.545, 8.535, 12.163], [9.269, 3.171, 7.55], [0.504, 5.069, 7.467], [4.152, 6.164, 6.158], [0.719, 6.55, 5.305], [4.102, 9.851, 10.358], [3.755, 4.588, 6.388], [1.752, 6.121, 12.084], [2.544, 9.824, 8.463], [3.454, 4.271, 7.952], [9.858, 1.667, 14.262], [7.463, 6.754, 8.474], [5.563, 3.285, 16.468], [8.132, 2.343, 11.592], [3.888, 0.28, 6.468], [4.923, 3.544, 5.89], [3.315, 8.737, 9.368], [9.679, 10.195, 7.745], [1.465, 2.084, 18.658], [2.815, 2.209, 22.419], [0.089, 2.201, 22.613], [4.219, 7.45, 22.909], [2.847, 0.452, 24.37], [8.098, 0.453, 24.37], [0.189, 3.761, 18.888], [6.384, -0.193, 17.005], [0.083, 5.697, 22.618], [8.093, 3.952, 24.384], [1.569, 3.876, 20.409], [1.177, 5.616, 18.608], [4.491, 2.267, 19.049], [4.826, 1.274, 14.774], [9.466, 3.948, 22.909], [2.843, 3.949, 24.379], [0.408, 0.446, 24.428], [0.339, 3.893, 16.908], [2.806, 5.695, 22.422], [0.162, 0.275, 16.974], [8.056, 5.695, 22.423], [8.038, 5.613, 20.341], [8.065, 2.211, 22.423], [0.089, 9.196, 22.61], [6.835, 0.746, 19.807], [3.774, 8.972, 18.503], [1.556, 2.2, 24.001], [8.095, 7.448, 24.374], [1.345, 7.397, 20.316], [5.654, 7.455, 24.439], [5.124, 7.355, 18.687], [0.097, 0.503, 19.146], [3.915, 7.405, 20.699], [9.337, 4.035, 20.663], [4.219, 3.952, 22.908], [6.807, 2.203, 24.006], [5.335, 9.2, 22.617], [7.564, 0.307, 14.638], [9.094, 9.474, 18.746], [6.238, 6.022, 19.681], [8.801, 7.493, 20.727], [6.401, 7.169, 17.234], [6.156, 8.873, 19.542], [0.404, 7.449, 24.434], [5.354, 4.104, 19.354], [5.659, 0.452, 24.431], [9.471, 7.446, 22.906], [5.652, 3.952, 24.438], [7.901, 9.378, 20.329], [4.224, 0.453, 22.905], [2.843, 7.448, 24.376], [6.803, 5.701, 24.009], [5.34, 2.204, 22.616], [7.939, 2.336, 20.278], [5.332, 5.703, 22.622], [2.583, 9.087, 20.308], [2.813, 9.199, 22.42], [2.54, 5.717, 20.255], [0.2, 7.421, 18.328], [2.836, 3.186, 15.95], [1.555, 9.196, 24.001], [4.03, 0.269, 20.609], [8.065, 9.199, 22.422], [2.784, 2.136, 20.259], [0.401, 3.947, 24.435], [9.476, 0.448, 22.904], [6.805, 9.2, 24.003], [9.222, 0.487, 20.817], [2.068, 0.286, 14.964], [1.551, 5.696, 24.005], [6.685, 3.858, 20.882], [5.143, 0.181, 18.726], [3.477, 0.059, 13.542], [4.411, 6.258, 14.713], [4.984, 9.198, 14.483], [7.338, 3.572, 12.429], [1.191, 9.262, 18.739], [8.994, 5.895, 18.516], [7.206, 3.479, 18.59], [1.195, 5.064, 14.464], [3.896, 5.57, 18.589], [5.803, 4.693, 14.784], [9.407, 2.151, 18.867], [7.337, 3.379, 16.871], [5.927, -0.023, 15.292], [7.546, 3.09, 14.11], [8.301, 2.035, 16.33], [7.569, 4.995, 16.148], [1.53, 0.44, 20.596], [3.104, 8.303, 12.91], [5.549, 3.547, 12.699], [9.176, 7.752, 16.738], [2.218, 9.607, 16.802], [0.813, 2.053, 15.787], [4.178, 2.136, 16.221], [3.024, 3.951, 12.881], [8.005, 6.451, 17.063], [3.973, 4.04, 20.821], [2.027, 5.215, 16.404], [3.821, 0.681, 17.188], [4.665, 7.634, 13.68], [8.626, 9.886, 16.651]]}, "notes_on_the_results": {"known_limit": "Where our DFT code holds a lanthanide's 4f shell in the core, it uses pslibrary's PAW files with an added f projector. That projector was set by agreement with VASP, so a repeat in VASP isn't wholly independent. "}, "run_times": ["melt and quench of 2 cells with the learned potential PET-MAD, 64 runs (174 atoms): 2,247 to 5,195 s each on 4 vCPUs (AMD EPYC, Intel Xeon).", "r²SCAN relaxation in our DFT code, 128 runs (174 atoms): 154 to 872 s each on 16 vCPUs (AMD EPYC, Intel Xeon).", "HSE06 single point in our DFT code, 4 runs (174 atoms): 819 to 1,365 s each on 16 vCPUs (AMD EPYC, Intel Xeon)."]}